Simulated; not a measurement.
{"series": "dissociative adsorption, as the crystal changes (reaction: SiHCl₃(g) → SiCl₃* + H*; face: (001)-2×1; cover of the other sites: none; site: the two atoms of one dimer)", "what_changes": "the crystal", "about": "These values are gathered from the members' own records, and the series may have further members that aren't given here. A pair of members is compared in the methods that have both. The methods disagree on it if two put it in opposite orders, each by more than any stated margin, and it's otherwise too close to tell if one is within that margin. Signs are counted likewise. A percentage is null where the mean size is within the margin. Agreement between methods doesn't show that they're right.", "quantities": [{"quantity": "the barrier from the lowest earlier minimum on the surface to the saddle, in eV", "methods_and_checks": ["Plane-wave PAW DFT on slabs in the DFT code, with no zero-point terms. A learned potential proposed the structures, r²SCAN+rVV10 converged them, and any other method is a single point on those. This sort of step missed our check against measurements. Against 3 measured activation energies of hydrides' and HCl's sticking on Si(001) and Ge(001), with zero-point terms added and the lowest of our mechanisms for each, r²SCAN+rVV10 was off by 0.33 eV on average (98% of their mean size), and too low in each. On the same structures the error was 0.26 eV (77%) in HSE06-D3(BJ), 0.21 eV (62%) in rev-vdW-DF2, 0.19 eV (57%) in RPBE. An apparent activation energy of sticking is only a rough measure of the saddle's energy from the gas. RPBE has no dispersion term, so can put a state that dispersion binds, as it does a large adsorbed molecule, far too high. The methods' agreement is therefore also counted without it."], "members": [{"member": "Ge, at the two atoms of one dimer (bare Ge and bare Ge)", "r²SCAN+rVV10": 0.58, "HSE06-D3(BJ)": 0.68, "rev-vdW-DF2": 0.59, "RPBE": 0.4}, {"member": "Si, at the two atoms of one dimer (bare Si and bare Si)", "r²SCAN+rVV10": 0.33, "HSE06-D3(BJ)": 0.3, "rev-vdW-DF2": 0.35, "RPBE": 0.44}], "agreement": {"margin": 0.03, "all methods but RPBE": {"on_each_member's_sign": {"agree": 2, "disagree": 0}, "on_each_pair's_order": {"agree": 1, "disagree": 0}}, "all methods": {"on_each_member's_sign": {"agree": 2, "disagree": 0}, "on_each_pair's_order": {"agree": 0, "disagree": 1}}, "HSE06-D3(BJ) against r²SCAN+rVV10": {"on_each_member's_sign": {"agree": 2, "disagree": 0}, "on_each_pair's_order": {"agree": 1, "disagree": 0}, "mean_difference": 0.035, "mean_absolute_difference_as_percent_of_the_mean_size": 14.3, "mean_absolute_difference_in_changes_between_members_as_percent_of_their_mean_size": 52.0}, "rev-vdW-DF2 against r²SCAN+rVV10": {"on_each_member's_sign": {"agree": 2, "disagree": 0}, "on_each_pair's_order": {"agree": 1, "disagree": 0}, "mean_difference": 0.015, "mean_absolute_difference_as_percent_of_the_mean_size": 3.3, "mean_absolute_difference_in_changes_between_members_as_percent_of_their_mean_size": 4.0}, "RPBE against r²SCAN+rVV10": {"on_each_member's_sign": {"agree": 2, "disagree": 0}, "on_each_pair's_order": {"agree": 0, "disagree": 1}, "mean_difference": -0.035, "mean_absolute_difference_as_percent_of_the_mean_size": 31.9, "mean_absolute_difference_in_changes_between_members_as_percent_of_their_mean_size": 116.0}}}, {"quantity": "the largest rise on the whole way from the reactants to the products, any desorption included, in eV", "methods_and_checks": ["Plane-wave PAW DFT on slabs in the DFT code, with no zero-point terms. A learned potential proposed the structures, r²SCAN+rVV10 converged them, and any other method is a single point on those. This sort of step missed our check against measurements. Against 3 measured activation energies of hydrides' and HCl's sticking on Si(001) and Ge(001), with zero-point terms added and the lowest of our mechanisms for each, r²SCAN+rVV10 was off by 0.33 eV on average (98% of their mean size), and too low in each. On the same structures the error was 0.26 eV (77%) in HSE06-D3(BJ), 0.21 eV (62%) in rev-vdW-DF2, 0.19 eV (57%) in RPBE. An apparent activation energy of sticking is only a rough measure of the saddle's energy from the gas. RPBE has no dispersion term, so can put a state that dispersion binds, as it does a large adsorbed molecule, far too high. The methods' agreement is therefore also counted without it."], "members": [{"member": "Ge, at the two atoms of one dimer (bare Ge and bare Ge)", "r²SCAN+rVV10": 0.58, "HSE06-D3(BJ)": 0.68, "rev-vdW-DF2": 0.59, "RPBE": 0.79}, {"member": "Si, at the two atoms of one dimer (bare Si and bare Si)", "r²SCAN+rVV10": 0.33, "HSE06-D3(BJ)": 0.3, "rev-vdW-DF2": 0.35, "RPBE": 0.6}], "agreement": {"margin": 0.03, "all methods but RPBE": {"on_each_member's_sign": {"agree": 2, "disagree": 0}, "on_each_pair's_order": {"agree": 1, "disagree": 0}}, "all methods": {"on_each_member's_sign": {"agree": 2, "disagree": 0}, "on_each_pair's_order": {"agree": 1, "disagree": 0}}, "HSE06-D3(BJ) against r²SCAN+rVV10": {"on_each_member's_sign": {"agree": 2, "disagree": 0}, "on_each_pair's_order": {"agree": 1, "disagree": 0}, "mean_difference": 0.035, "mean_absolute_difference_as_percent_of_the_mean_size": 14.3, "mean_absolute_difference_in_changes_between_members_as_percent_of_their_mean_size": 52.0}, "rev-vdW-DF2 against r²SCAN+rVV10": {"on_each_member's_sign": {"agree": 2, "disagree": 0}, "on_each_pair's_order": {"agree": 1, "disagree": 0}, "mean_difference": 0.015, "mean_absolute_difference_as_percent_of_the_mean_size": 3.3, "mean_absolute_difference_in_changes_between_members_as_percent_of_their_mean_size": 4.0}, "RPBE against r²SCAN+rVV10": {"on_each_member's_sign": {"agree": 2, "disagree": 0}, "on_each_pair's_order": {"agree": 1, "disagree": 0}, "mean_difference": 0.24, "mean_absolute_difference_as_percent_of_the_mean_size": 52.7, "mean_absolute_difference_in_changes_between_members_as_percent_of_their_mean_size": 24.0}}}, {"quantity": "the saddle's energy from the gas, in eV", "methods_and_checks": ["Plane-wave PAW DFT on slabs in the DFT code, with no zero-point terms. A learned potential proposed the structures, r²SCAN+rVV10 converged them, and any other method is a single point on those. This sort of step missed our check against measurements. Against 3 measured activation energies of hydrides' and HCl's sticking on Si(001) and Ge(001), with zero-point terms added and the lowest of our mechanisms for each, r²SCAN+rVV10 was off by 0.33 eV on average (98% of their mean size), and too low in each. On the same structures the error was 0.26 eV (77%) in HSE06-D3(BJ), 0.21 eV (62%) in rev-vdW-DF2, 0.19 eV (57%) in RPBE. An apparent activation energy of sticking is only a rough measure of the saddle's energy from the gas. RPBE has no dispersion term, so can put a state that dispersion binds, as it does a large adsorbed molecule, far too high. The methods' agreement is therefore also counted without it."], "members": [{"member": "Ge, at the two atoms of one dimer (bare Ge and bare Ge)", "r²SCAN+rVV10": 0.1, "HSE06-D3(BJ)": 0.0, "rev-vdW-DF2": 0.18, "RPBE": 0.79}, {"member": "Si, at the two atoms of one dimer (bare Si and bare Si)", "r²SCAN+rVV10": -0.08, "HSE06-D3(BJ)": -0.24, "rev-vdW-DF2": -0.04, "RPBE": 0.6}], "agreement": {"margin": 0.03, "all methods but RPBE": {"on_each_member's_sign": {"agree": 1, "disagree": 0, "too_close_to_tell": 1}, "on_each_pair's_order": {"agree": 1, "disagree": 0}}, "all methods": {"on_each_member's_sign": {"agree": 0, "disagree": 1, "too_close_to_tell": 1}, "on_each_pair's_order": {"agree": 1, "disagree": 0}}, "HSE06-D3(BJ) against r²SCAN+rVV10": {"on_each_member's_sign": {"agree": 1, "disagree": 0, "too_close_to_tell": 1}, "on_each_pair's_order": {"agree": 1, "disagree": 0}, "mean_difference": -0.13, "mean_absolute_difference_as_percent_of_the_mean_size": 144.4, "mean_absolute_difference_in_changes_between_members_as_percent_of_their_mean_size": 33.3}, "rev-vdW-DF2 against r²SCAN+rVV10": {"on_each_member's_sign": {"agree": 2, "disagree": 0}, "on_each_pair's_order": {"agree": 1, "disagree": 0}, "mean_difference": 0.06, "mean_absolute_difference_as_percent_of_the_mean_size": 66.7, "mean_absolute_difference_in_changes_between_members_as_percent_of_their_mean_size": 22.2}, "RPBE against r²SCAN+rVV10": {"on_each_member's_sign": {"agree": 1, "disagree": 1}, "on_each_pair's_order": {"agree": 1, "disagree": 0}, "mean_difference": 0.685, "mean_absolute_difference_as_percent_of_the_mean_size": 761.1, "mean_absolute_difference_in_changes_between_members_as_percent_of_their_mean_size": 5.6}}}, {"quantity": "the adsorption energy, in eV", "methods_and_checks": ["Plane-wave PAW DFT on slabs in the DFT code, with no zero-point terms. A learned potential proposed the structures, r²SCAN+rVV10 converged them, and any other method is a single point on those. This sort of step missed our check against measurements. Against 3 measured activation energies of hydrides' and HCl's sticking on Si(001) and Ge(001), with zero-point terms added and the lowest of our mechanisms for each, r²SCAN+rVV10 was off by 0.33 eV on average (98% of their mean size), and too low in each. On the same structures the error was 0.26 eV (77%) in HSE06-D3(BJ), 0.21 eV (62%) in rev-vdW-DF2, 0.19 eV (57%) in RPBE. An apparent activation energy of sticking is only a rough measure of the saddle's energy from the gas. RPBE has no dispersion term, so can put a state that dispersion binds, as it does a large adsorbed molecule, far too high. The methods' agreement is therefore also counted without it."], "members": [{"member": "Ge, at the two atoms of one dimer (bare Ge and bare Ge)", "r²SCAN+rVV10": -0.48, "HSE06-D3(BJ)": -0.67, "rev-vdW-DF2": -0.41, "RPBE": 0.38}, {"member": "Si, at the two atoms of one dimer (bare Si and bare Si)", "r²SCAN+rVV10": -0.41, "HSE06-D3(BJ)": -0.54, "rev-vdW-DF2": -0.4, "RPBE": 0.15}], "agreement": {"margin": 0.03, "all methods but RPBE": {"on_each_member's_sign": {"agree": 2, "disagree": 0}, "on_each_pair's_order": {"agree": 0, "disagree": 0, "too_close_to_tell": 1}}, "all methods": {"on_each_member's_sign": {"agree": 0, "disagree": 2}, "on_each_pair's_order": {"agree": 0, "disagree": 1}}, "HSE06-D3(BJ) against r²SCAN+rVV10": {"on_each_member's_sign": {"agree": 2, "disagree": 0}, "on_each_pair's_order": {"agree": 1, "disagree": 0}, "mean_difference": -0.16, "mean_absolute_difference_as_percent_of_the_mean_size": 36.0, "mean_absolute_difference_in_changes_between_members_as_percent_of_their_mean_size": 85.7}, "rev-vdW-DF2 against r²SCAN+rVV10": {"on_each_member's_sign": {"agree": 2, "disagree": 0}, "on_each_pair's_order": {"agree": 0, "disagree": 0, "too_close_to_tell": 1}, "mean_difference": 0.04, "mean_absolute_difference_as_percent_of_the_mean_size": 9.0, "mean_absolute_difference_in_changes_between_members_as_percent_of_their_mean_size": 85.7}, "RPBE against r²SCAN+rVV10": {"on_each_member's_sign": {"agree": 0, "disagree": 2}, "on_each_pair's_order": {"agree": 0, "disagree": 1}, "mean_difference": 0.71, "mean_absolute_difference_as_percent_of_the_mean_size": 159.6, "mean_absolute_difference_in_changes_between_members_as_percent_of_their_mean_size": 428.6}}}, {"quantity": "the reaction energy, in eV", "methods_and_checks": ["Plane-wave PAW DFT on slabs in the DFT code, with no zero-point terms. A learned potential proposed the structures, r²SCAN+rVV10 converged them, and any other method is a single point on those. This sort of step missed our check against measurements. Against 3 measured activation energies of hydrides' and HCl's sticking on Si(001) and Ge(001), with zero-point terms added and the lowest of our mechanisms for each, r²SCAN+rVV10 was off by 0.33 eV on average (98% of their mean size), and too low in each. On the same structures the error was 0.26 eV (77%) in HSE06-D3(BJ), 0.21 eV (62%) in rev-vdW-DF2, 0.19 eV (57%) in RPBE. An apparent activation energy of sticking is only a rough measure of the saddle's energy from the gas. RPBE has no dispersion term, so can put a state that dispersion binds, as it does a large adsorbed molecule, far too high. The methods' agreement is therefore also counted without it."], "members": [{"member": "Ge, at the two atoms of one dimer (bare Ge and bare Ge)", "r²SCAN+rVV10": -1.76, "HSE06-D3(BJ)": -1.94, "rev-vdW-DF2": -1.42, "RPBE": -0.72}, {"member": "Si, at the two atoms of one dimer (bare Si and bare Si)", "r²SCAN+rVV10": -2.48, "HSE06-D3(BJ)": -2.65, "rev-vdW-DF2": -2.3, "RPBE": -1.53}], "agreement": {"margin": 0.03, "all methods but RPBE": {"on_each_member's_sign": {"agree": 2, "disagree": 0}, "on_each_pair's_order": {"agree": 1, "disagree": 0}}, "all methods": {"on_each_member's_sign": {"agree": 2, "disagree": 0}, "on_each_pair's_order": {"agree": 1, "disagree": 0}}, "HSE06-D3(BJ) against r²SCAN+rVV10": {"on_each_member's_sign": {"agree": 2, "disagree": 0}, "on_each_pair's_order": {"agree": 1, "disagree": 0}, "mean_difference": -0.175, "mean_absolute_difference_as_percent_of_the_mean_size": 8.3, "mean_absolute_difference_in_changes_between_members_as_percent_of_their_mean_size": 1.4}, "rev-vdW-DF2 against r²SCAN+rVV10": {"on_each_member's_sign": {"agree": 2, "disagree": 0}, "on_each_pair's_order": {"agree": 1, "disagree": 0}, "mean_difference": 0.26, "mean_absolute_difference_as_percent_of_the_mean_size": 12.3, "mean_absolute_difference_in_changes_between_members_as_percent_of_their_mean_size": 22.2}, "RPBE against r²SCAN+rVV10": {"on_each_member's_sign": {"agree": 2, "disagree": 0}, "on_each_pair's_order": {"agree": 1, "disagree": 0}, "mean_difference": 0.995, "mean_absolute_difference_as_percent_of_the_mean_size": 46.9, "mean_absolute_difference_in_changes_between_members_as_percent_of_their_mean_size": 12.5}}}]}